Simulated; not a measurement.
{"material": "amorphous Ge₂₃Te₄₄Se₃₃", "nominal_atomic_percent": {"Ge": 23.0, "Se": 33.0, "Te": 44.0}, "how_its_cells_were_made": "A learned potential (a NEP) cooled 6 melts of about 100 atoms (starting temperature 1200 K) at 0.7 K/ps, under 0.3 GPa, and another, PET-MAD, annealed them. VASP, in r²SCAN+rVV10 without spin, then relaxed each glass's atoms and volume at 0 K. The melts were cooled under a load, which was chosen to bring six trial glasses near their measured densities. So fast a quench leaves more disorder than a real glass has, and the composition may really crystallise or unmix.", "cells": 6, "density": {"method": "The volume that VASP's r²SCAN+rVV10 gave after the learned potential's quench.", "known_error": "It was about 4% under the measured density in 32 chalcogenide glasses and films.", "g_per_cm3": 4.93}, "thermal_conductivity": {"method": "Calculated by the harmonic theory of Allen and Feldman, in r²SCAN+rVV10 without spin, by our plane-wave PAW DFT code. That relaxed each cell's atoms again at its volume, to 0.003 eV/Å, and found its force constants by perturbation theory, at 300 eV and Γ. They were interpolated to 4×4×4 wavevectors, with the long-ranged forces of the Born charges. Those forces are left out in cells 2, 5 and 6, where the filled and empty levels at that k-point, which may be a defect's, lie within 0.5 eV, and the levels there are smeared by 0.05 eV. A mode's diffusivity sums its couplings to the others by the heat flux, and we gave that sum's delta function a Gaussian's standard deviation of 0.31 to 0.32 meV, which is four spacings of the lower half of the modes. The modes have Bose–Einstein statistics, and the structure is frozen at every temperature. Anharmonicity, the long free paths of sound waves, any electrons' heat and a film's interfaces are left out.", "known_error": "It usually reads low, and it failed its check on changes. For about 35 chalcogenide glasses and films at room temperature, it gave a median of about 0.75 of the measured value, and 0.6 to 1.15 for eight in ten. Most bulk selenides read about 0.7, as did Ge₂Sb₂Te₅, the best-measured film, while one laboratory's films and two Te-rich glasses mostly read high. It followed the changes among bulk Ge–Ga–Se glasses, but among like tellurides it did worse than assuming none. Other temperatures are unchecked, and many such glasses soften or crystallise below 600 K.", "numerical_tests": "In tests on about ten chalcogenide cells, another k-point moved the value at 300 K by up to 4%, and the recommended 500 eV by about 1% at most. Leaving out the Born charges' forces lowered it by 2 to 6%. VASP's force constants, with our own sum, gave 7% more in one cell. Twice the atoms moved GeSe₂'s by −1 ± 3%.", "cautions": ["Some of these results are doubtful; see the notes after them."], "at_300_k_w_per_m_k": 0.125, "its_standard_error_over_the_cells": 0.004, "by_cell_at_300_k_w_per_m_k": {"1": 0.122, "2": 0.143, "3": 0.122, "4": 0.121, "5": 0.119, "6": 0.124}, "thermal_diffusivity_at_300_k_mm2_per_s": 0.105, "by_temperature_w_per_m_k": {"100 K": 0.117, "150 K": 0.122, "200 K": 0.124, "250 K": 0.125, "300 K": 0.125, "400 K": 0.126, "500 K": 0.126, "600 K": 0.126}, "notes_on_the_results": {"cautions": ["In cell 2, some interpolated modes away from Γ are imaginary, and are left out."]}}, "minimum_thermal_conductivity": {"method": "Cahill and Pohl's formula, for comparison, with the speeds of sound from Voigt's averages of VASP's r²SCAN+rVV10 elastic constants. For those a learned potential proposed how the ions follow a strain.", "known_error": "It reads high. For about 35 chalcogenides, the value at 300 K was a median 1.3 times the measured one, and 1.1 to 2.1 for eight in ten. Such cells' Young's moduli average about 14% under the measured ones, so the speeds are probably a little low.", "longitudinal_and_transverse_speeds_km_per_s": [2.16, 1.19], "at_300_k_w_per_m_k": 0.24, "at_high_temperature_w_per_m_k": 0.24}, "thermodynamics": {"method": "Our harmonic sums over the same r²SCAN+rVV10 modes of our DFT code, at constant volume.", "known_error": "They weren't checked against measurements. They leave out anharmonicity, expansion, the glass transition and the configurational entropy.", "heat_capacity_j_per_g_k": {"100 K": 0.188, "150 K": 0.217, "200 K": 0.23, "250 K": 0.238, "300 K": 0.242, "400 K": 0.246, "500 K": 0.248, "600 K": 0.249}, "vibrational_entropy_at_300_k_j_per_k_and_mole_of_atoms": 44.9, "zero_point_energy_mev_per_atom": 23.2}, "vibrations": {"method": "Our sums over the same harmonic r²SCAN+rVV10 modes and Allen–Feldman diffusivities of our DFT code, with the cells pooled. A participation ratio is 1 where all atoms share a mode's energy equally.", "known_error": "They weren't checked against measurements. In four cells of various glasses, VASP's wavenumbers agreed within about 5 cm⁻¹ (root mean square). So small a cell describes the lowest band poorly, and overstates a localised mode's participation ratio.", "columns": ["per cent of the modes", "their mean diffusivity in mm²/s", "per cent of the conductivity at 300 K", "their mean participation ratio at Γ", "per cent of the infrared intensity at Γ, by the Born charges of cells 1, 3 and 4"], "by_wavenumber_per_cm": {"0 to 20": [3.3, 0.433, 14.2, 0.35, 0.4], "20 to 40": [10.9, 0.249, 26.9, 0.43, 2.5], "40 to 60": [13.0, 0.183, 23.6, 0.43, 4.0], "60 to 80": [13.5, 0.133, 17.7, 0.43, 6.2], "80 to 100": [11.1, 0.085, 9.3, 0.38, 5.1], "100 to 120": [6.1, 0.053, 3.1, 0.24, 4.2], "120 to 140": [4.0, 0.023, 0.9, 0.14, 3.0], "140 to 160": [4.9, 0.013, 0.6, 0.1, 4.7], "160 to 180": [6.3, 0.014, 0.8, 0.11, 5.7], "180 to 200": [3.4, 0.006, 0.2, 0.07, 2.5], "200 to 220": [4.3, 0.008, 0.3, 0.06, 9.7], "220 to 240": [4.7, 0.01, 0.4, 0.07, 12.0], "240 to 260": [5.3, 0.018, 0.8, 0.11, 17.2], "260 to 280": [3.9, 0.016, 0.5, 0.1, 11.2], "280 to 300": [4.0, 0.014, 0.5, 0.1, 8.9], "300 to 320": [1.3, 0.007, 0.1, 0.07, 2.6]}}, "dielectric_response": {"method": "Perturbation theory in r²SCAN+rVV10 by our DFT code, on one shifted k-point, with the ions' part from the harmonic modes at Γ. One soft mode can dominate that part in a cell, so these are medians over cells 1, 3 and 4.", "known_error": "These weren't checked against measurements, and defect levels in a quenched cell's gap can inflate them. In 99 chalcogenide cells the electronic constant was a median 6% above that of a method in VASP, and the static one 9%. In cells 1, 3 and 4, the program warned that the k-points may be too few for this response.", "electronic_dielectric_constant": 10.4, "static_dielectric_constant": 17.4, "mean_born_charges_e": {"Ge": 2.37, "Se": -1.41, "Te": -0.16}}, "run_times": ["r²SCAN+rVV10 relaxation, perturbation theory with a field and Allen–Feldman sums in our DFT code, 3 runs (100 atoms): 2,961 to 3,001 s each on 16 vCPUs (AMD EPYC).", "r²SCAN+rVV10 relaxation, perturbation theory and Allen–Feldman sums in our DFT code, 3 runs (100 atoms): 2,707 to 2,889 s each on 16 vCPUs (AMD EPYC)."]}